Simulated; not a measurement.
{"reaction": "La(iPr)3 → La(iPr)2 + iPr", "what": "Loss of iPr from triisopropyllanthanum as a radical, in the gas", "ligands": {"iPr": "isopropyl"}, "about": "Each species is calculated as one uncharged molecule in vacuum, in its lowest form found, whatever its form in a real solid, liquid or vapour. Molecules are chosen to fill series, and some have never been made.", "series": ["Loss of iPr from M(iPr)3 as a radical, in the gas", "Loss of X from LaX3 as a radical, in the gas", "Loss of iPr from La(iPr)Z2 as a radical, in the gas"], "method": {"program": "The DFT code, in Gaussian basis sets, with all electrons and scalar relativity (X2C).", "structures": "Shapes, conformers and spins were searched with the learned potential OrbMol-v2. The lowest few of each spin were then relaxed in PBE0-D3(BJ), which also gave the harmonic vibrations. That used x2c-TZVPPall on C and H, and the energies' basis on other atoms.", "energies": "Single points on those structures, each with a search for lower electronic states, in x2c-TZVPPall (quadruple zeta from K on) with added diffuse functions, and with no counterpoise correction. Open shells are unrestricted, and so is a singlet where that lowers it. Each species has the spin that is lowest in ωB97M-V, which is the main method. ωB97M(2) is a double hybrid. Its second-order term can fail badly for a partly filled d shell, above all in the first row.", "CCSD(T)": "On restricted Hartree–Fock orbitals, in x2c-TZVPPall, plus MP2's change on going to x2c-QZVPPall with added diffuse functions. Hf to Hg instead have cc-pwCVTZ-PP and cc-pwCVQZ-PP, with core potentials. The valence is correlated, with any shells just under it, and the rest is frozen. It isn't extrapolated to a complete basis.", "thermal_terms": "An ideal gas at 1 bar, of rigid rotors with PBE0-D3(BJ)'s unscaled harmonic vibrations. The entropy of modes under about 100 cm⁻¹ is damped by Grimme's formula. Only one conformer counts, so entropies and free energies of floppy molecules are rough. All the methods share these terms, and the spin–orbit shift.", "charges_and_bond_orders": "Intrinsic charges and spin populations come from the DFT code's own form of intrinsic atomic orbitals, and bond orders are Wiberg–Mayer indices in similar orbitals.", "spin_orbit_coupling": "Its shift is that of self-consistent two-component PBE0, in a triple-zeta basis with spin–orbit core potentials on heavy atoms. A light degenerate radical has its first-order lowering instead, and a free F, Cl or Br atom has its hydride's shift plus that lowering (an atom's from the DFT code's built-in PBE atom)."}, "check_against_measurements": "This reaction counts as unchecked, as the check had too few cases like it. On 30 measured transition metals' bond enthalpies (nearly all to F, Cl or methyl, and none of them to Zr or Hf), ωB97M-V is off by a mean of 18 kJ/mol (4.8%), and passes the marks that were set beforehand.", "check_of_the_search": "Of 139 random reactions that were searched again, with 2.5 times the effort and other random starts, 0 of 263 species and 2 of 32 saddles came out over 4 kJ/mol lower. The largest fall in a barrier was 41 kJ/mol (13%). The reaction enthalpies moved by a mean of 0.1 kJ/mol (0.04%). That leaves out 1 whose repeat hadn't ended.", "doubts": ["Some of these results are doubtful; see the notes after them."], "products_less_reactants": {"enthalpy_at_298_K_kJ_per_mol": {"ωB97M-V": 257.9, "PBE0-D3(BJ)": 239.9, "r²SCAN-D4": 228.0, "ωB97M(2)": 247.1, "CCSD(T)": 247.7}, "agreement": "The 5 values agree on its sign. They span 30 kJ/mol, or 12% of ωB97M-V's.", "its_parts_kJ_per_mol": {"ωB97M-V electronic energy": 262.0, "spin–orbit shift": 0.1, "PBE0-D3(BJ) zero-point energy": -5.1, "heating to 298 K": 1.0}, "PBE0-D3(BJ)_entropy_at_298_K_J_per_mol_K": 191, "ωB97M-V_Gibbs_energy_at_1_bar_kJ_per_mol": {"298 K": 201, "500 K": 160, "700 K": 121}, "D3(BJ)_dispersion's_part_of_PBE0's_value_kJ_per_mol": 16.4}, "the_broken_bond_in_PBE0-D3(BJ)": {"ligand": "iPr", "distances_Å": {"La–C": 2.461}, "bond_order": 0.75, "relaxed_force_constant_N_per_m": 128, "ligand's_intrinsic_charge_e": -0.32, "ligand's_Bader_charge_e": -0.59, "electronic_energy_to_part_the_unrelaxed_fragments_kJ_per_mol": 282, "their_relaxation_afterwards_kJ_per_mol": {"the rest": -10, "the ligand": -29}}, "ceilings_on_the_rate": {"method": "A rough ceiling, as no path was searched: the equilibrium constant, times the rate at which the two products would rejoin if every collision of hard spheres 5 Å across did so, and at most kT/h. A barrier to rejoining, a change of spin or the need to line up makes the real rate lower, perhaps by powers of ten. It's the forward rate alone, in the high-pressure limit, so a small molecule at a reactor's pressure can be far slower, and a surface far faster. The rates aren't checked against measurements, and an error of 10 kJ/mol changes one 8-fold at 300 °C. The methods share their entropies, whose error can be tenfold too, and isn't in the spread.", "200 °C": {"log10_of_the_rate_per_s": {"ωB97M-V": -8.5, "PBE0-D3(BJ)": -6.5, "r²SCAN-D4": -5.2, "ωB97M(2)": -7.3, "CCSD(T)": -7.4}, "spread_across_methods_in_powers_of_ten": 3.3, "in_ωB97M-V": {"set_by": "the products' parting", "ΔH_kJ_per_mol": 256, "log10_of_the_prefactor_of_exp(−ΔH/RT)_per_s": 19.8}}, "300 °C": {"log10_of_the_rate_per_s": {"ωB97M-V": -3.5, "PBE0-D3(BJ)": -1.9, "r²SCAN-D4": -0.8, "ωB97M(2)": -2.5, "CCSD(T)": -2.6}, "spread_across_methods_in_powers_of_ten": 2.7, "in_ωB97M-V": {"set_by": "the products' parting", "ΔH_kJ_per_mol": 255, "log10_of_the_prefactor_of_exp(−ΔH/RT)_per_s": 19.7}}, "400 °C": {"log10_of_the_rate_per_s": {"ωB97M-V": 0.0, "PBE0-D3(BJ)": 1.4, "r²SCAN-D4": 2.3, "ωB97M(2)": 0.8, "CCSD(T)": 0.8}, "spread_across_methods_in_powers_of_ten": 2.3, "in_ωB97M-V": {"set_by": "the products' parting", "ΔH_kJ_per_mol": 253, "log10_of_the_prefactor_of_exp(−ΔH/RT)_per_s": 19.6}}}, "species": [{"species": "La(iPr)3", "name": "triisopropyllanthanum", "formula": "C9H21La", "spin": "singlet", "starts_relaxed": {"by the learned potential": 36, "by DFT, until clearly higher": 2}, "in_PBE0-D3(BJ)": {"bonds_to_the_centre": [{"ligand": "iPr", "count": 3, "distances_Å": {"La–C": 2.461}, "bond_order": 0.75, "relaxed_force_constant_N_per_m": 128, "ligand's_intrinsic_charge_e": -0.32}], "angles_degrees": {"C–La–C": [119]}, "centre's_charge_e": {"intrinsic": 0.95, "Bader": 1.77}, "dipole_moment_D": 0.44, "highest_filled_level_eV": -5.17, "orbital_gap_eV": 4.37, "zero_point_energy_kJ_per_mol": 710.9, "entropy_at_298_K_J_per_mol_K": 536, "strongest_harmonic_infrared_bands_[cm⁻¹,km/mol]": [[447, 149], [733, 106], [2676, 412], [2981, 446], [3001, 170]], "atoms_Å": "La 0.000 0.000 0.000; C 2.540 -1.717 0.244; C 1.121 -2.190 0.024; C 0.409 -2.548 1.298; H 2.587 -0.704 0.696; H 3.127 -2.349 0.926; H 3.095 -1.649 -0.695; H 1.048 -2.983 -0.719; H -0.443 -3.209 1.129; H 1.043 -3.001 2.072; H -0.018 -1.656 1.845; C 0.940 1.855 2.006; C 1.292 2.020 0.555; C 0.432 3.040 -0.157; H 0.056 1.173 2.184; H 1.754 1.416 2.586; H 0.617 2.774 2.513; H 2.358 2.188 0.411; H 0.826 3.282 -1.148; H -0.606 2.683 -0.324; H 0.312 3.988 0.388; C -2.238 -1.141 -1.773; C -2.166 0.232 -1.144; C -2.865 0.315 0.183; H -1.896 -1.130 -2.811; H -3.242 -1.590 -1.764; H -1.598 -1.884 -1.253; H -2.480 1.026 -1.820; H -3.125 1.340 0.456; H -3.772 -0.299 0.270; H -2.246 -0.068 1.048"}}, {"species": "La(iPr)2", "name": "diisopropyllanthanum", "formula": "C6H14La", "spin": "doublet", "⟨S²⟩_in_ωB97M-V": 0.751, "starts_relaxed": {"by the learned potential": 32, "by DFT, until clearly higher": 4}, "in_PBE0-D3(BJ)": {"bonds_to_the_centre": [{"ligand": "iPr", "count": 2, "distances_Å": {"La–C": 2.416}, "bond_order": 0.82, "relaxed_force_constant_N_per_m": 143, "ligand's_intrinsic_charge_e": -0.26}], "angles_degrees": {"C–La–C": [113]}, "centre's_charge_e": {"intrinsic": 0.53, "Bader": 1.18}, "centre's_intrinsic_spin_population": 0.98, "dipole_moment_D": 0.03, "highest_filled_level_eV": -3.23, "orbital_gap_eV": 2.01, "zero_point_energy_kJ_per_mol": 474.7, "entropy_at_298_K_J_per_mol_K": 441, "strongest_harmonic_infrared_bands_[cm⁻¹,km/mol]": [[449, 115], [1522, 47], [2770, 92], [2837, 126], [2999, 403]], "atoms_Å": "La 0.000 0.000 0.000; C -0.220 -2.164 -2.059; C 1.050 -1.650 -1.419; C 1.705 -0.581 -2.256; H -0.134 -2.328 -3.141; H -1.069 -1.446 -1.970; H -0.565 -3.091 -1.600; H 1.737 -2.442 -1.131; H 2.699 -0.311 -1.890; H 1.112 0.370 -2.280; H 1.788 -0.827 -3.323; C -1.923 0.077 2.152; C -2.102 -0.766 0.914; C -1.682 -2.199 1.147; H -2.312 -0.379 3.072; H -2.366 1.071 2.050; H -0.844 0.240 2.408; H -3.095 -0.674 0.479; H -2.032 -2.863 0.355; H -0.575 -2.325 1.182; H -2.018 -2.607 2.110"}}, {"species": "iPr", "name": "isopropyl radical", "formula": "C3H7", "smiles": "C[CH]C", "spin": "doublet", "⟨S²⟩_in_ωB97M-V": 0.754}], "notes_on_the_results": {"doubts": ["The DFT code warned of La(iPr)2 in CCSD(T) (large singles), so that method's value is less sure."]}, "run_times": ["search over shapes, conformers and spins, with the learned potential OrbMol-v2, 3 runs (10 to 31 atoms): 12 to 262 s each on 4 vCPUs (AMD EPYC, Intel Xeon).", "PBE0-D3(BJ) relaxations and vibrations, in the DFT code (31 atoms): 424 s on 16 vCPUs (AMD EPYC).", "single points in four functionals, with PBE0's charges and bond orders, in the DFT code (31 atoms): 210 s on 16 vCPUs (AMD EPYC).", "PBE0-D3(BJ) relaxations and vibrations, in the DFT code (21 atoms): 2,256 s on 8 vCPUs (AMD EPYC).", "single points in four functionals, with PBE0's charges and bond orders, in the DFT code (21 atoms): 905 s on 8 vCPUs (AMD EPYC).", "PBE0-D3(BJ) relaxations and vibrations, in the DFT code (10 atoms): 15 s on 4 vCPUs (AMD EPYC).", "single points in four functionals, with PBE0's charges and bond orders, in the DFT code (10 atoms): 28 s on 4 vCPUs (AMD EPYC).", "PBE0 single points without and with spin–orbit coupling, in the DFT code, 2 runs (21 to 31 atoms): 33 to 191 s each on 8 vCPUs (AMD EPYC).", "CCSD(T) in a triple-zeta basis, and MP2 in a quadruple-zeta one, in the DFT code, 2 runs (21 to 31 atoms): 60 to 83 s each on one H200.", "PBE0 single points without and with spin–orbit coupling, in the DFT code (10 atoms): 13 s on 4 vCPUs (AMD EPYC).", "CCSD(T) in a triple-zeta basis, and MP2 in a quadruple-zeta one, in the DFT code (10 atoms): 24 s on 8 vCPUs (AMD EPYC).", "PBE0-D3(BJ) single points of the two unrelaxed fragments, in the DFT code (21 atoms): 41 s on 8 vCPUs (AMD EPYC)."]}